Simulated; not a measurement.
{"formula": "AlPSe", "space_group": "C2/m", "property": "lattice thermal conductivity", "of": {"temperature_K": 600}, "method": {"name": "the phonons' Boltzmann equation with three-phonon, four-phonon and isotope scattering, and wave-like tunnelling between branches, on forces from r²SCAN+rVV10", "program": "The DFT code, phono3py 4.13 and FourPhonon 1.3, with our own scripts for the force constants", "known_error": "In our test of r²SCAN+rVV10 near 300 K on 14 crystals of layers or chains, and none of molecules, it was typically a factor of 1.4 from the measured value, and mostly too high."}, "notes": ["The crystal is taken as perfectly ordered, and any mixing of its elements on one kind of site, as in a solid solution, would usually lower the conductivity, and greatly if their masses differ widely.", "The conductivity is a mean over directions, for the perfect lattice as it is at 0 K, whether or not that survives to this temperature.", "The force constants were fitted to the forces in 244 randomly displaced supercells, with Born charges found by perturbation theory with r²SCAN.", "Across weak bonds the value is the least sure: in three layered crystals, other random supercells moved it by 11 to 24%, and the ratio of the best direction to the worst by up to 37%.", "The strongest bonds set the cubic forces' share, which says little of a loosely held atom.", "The carriers' medians are weighted by the heat that each mode carries, and that of the free path needn't be the product of the other two. These medians follow whichever modes still carry the heat, so more scattering can raise them.", "The carriers' speed along a direction is only its part that way, and the figures that name no direction are of the mean.", "Branches are counted from the lowest at each wavevector.", "The phonons' mesh has 2,090 wavevectors, and a listed mode's share of the heat is that of all its equivalent wavevectors together. The modes nearest Γ also stand for the longer waves that the mesh misses, so their shares, and those of the lowest frequencies, depend on the mesh. The four-phonon rates are sampled at random, so the lifetime and share of a mode that is scattered mostly that way can be far off.", "Tunnelling between branches is in the conductivity, and is left out of the shares of the heat and of the medians.", "The grains' walls are taken to scatter every phonon. The values by axis within one grain include tunnelling.", "Wavevectors q are in the reciprocal axes of the conventional cell."], "caution": "The crystal's structure or ground state is in some doubt; see the notes after the results.", "structure": {"cell": {"a": 12.816, "b": 3.6, "c": 6.91, "beta": 116.73}, "sites": [["Al", "4i", 0.1963, 0, 0.1158], ["P", "4i", 0.1844, 0, 0.442], ["Se", "4i", 0.3935, 0, 0.1376]], "relaxed_in": "r²SCAN+rVV10", "starting_structure": "a calculated one from the Alexandria database"}, "values": {"conductivity_W_per_m_K": 5.3, "conductivity_by_axis_W_per_m_K": {"a": 1.2, "b": 12, "c": 3.5}, "principal_conductivities_W_per_m_K": [0.65, 3.5, 12], "isotopically_pure_conductivity_W_per_m_K": 5.3, "conductivity_in_100_nm_grains_W_per_m_K": 3.8, "conductivity_by_axis_within_one_100_nm_grain_W_per_m_K": {"a": 0.84, "b": 8.5, "c": 2.4}, "frequency_below_which_heat_is_carried_in_100_nm_grains_cm-1": {"50%": 74, "90%": 162}, "percent_of_heat_by_the_lowest_three_branches_in_100_nm_grains": 56, "lattice_thermal_diffusivity_mm2_per_s": 3.1, "isochoric_heat_capacity_MJ_per_m3_K": 1.69, "heat_carriers": {"median_free_path_nm": 21, "median_speed_km_per_s": 2.6, "median_lifetime_ps": 7.9, "percent_of_heat_capacity_that_carries_half_the_heat": 2.7}, "heat_carriers_along_the_best_direction": {"median_speed_km_per_s": 2.5, "median_lifetime_ps": 5.9, "percent_of_heat_capacity_that_carries_half_the_heat": 2.6}, "heat_carriers_along_the_worst_direction": {"median_speed_km_per_s": 1.2, "median_lifetime_ps": 14, "percent_of_heat_capacity_that_carries_half_the_heat": 0.28}, "frequency_below_which_heat_is_carried_cm-1": {"50%": 58, "90%": 147}, "percent_of_heat_by_frequency_cm-1": {"0 to 25": 12, "25 to 50": 33, "50 to 75": 17, "75 to 100": 10, "100 to 125": 11, "125 to 150": 9, "150 to 175": 3, "175 to 200": 0, "200 to 225": 0, "over 225": 5}, "percent_of_heat_by_branch": {"1": 15, "2": 22, "3": 29, "4": 8, "5": 6, "6": 8, "7 to 18": 12}, "modes_that_carry_the_most_heat": [{"branch": 3, "at": "q = (0, 1/19, 0)", "equivalent_wavevectors": 2, "frequency_cm-1": 29, "speed_km_per_s": 5.8, "lifetime_ps": 82, "percent_of_heat": 2.9}, {"branch": 3, "at": "q = (1/5, 1/19, −1/11)", "equivalent_wavevectors": 4, "frequency_cm-1": 35, "speed_km_per_s": 5.3, "lifetime_ps": 54, "percent_of_heat": 2.8}, {"branch": 3, "at": "q = (1/5, 1/19, 0)", "equivalent_wavevectors": 4, "frequency_cm-1": 32, "speed_km_per_s": 5.4, "lifetime_ps": 42, "percent_of_heat": 2.2}, {"branch": 3, "at": "q = (0, 1/19, 1/11)", "equivalent_wavevectors": 4, "frequency_cm-1": 35, "speed_km_per_s": 5.3, "lifetime_ps": 41, "percent_of_heat": 2.1}, {"branch": 2, "at": "q = (0, 1/19, 0)", "equivalent_wavevectors": 2, "frequency_cm-1": 15, "speed_km_per_s": 3.1, "lifetime_ps": 120, "percent_of_heat": 1.2}, {"branch": 2, "at": "q = (1/5, 0, −1/11)", "equivalent_wavevectors": 2, "frequency_cm-1": 14, "speed_km_per_s": 2.8, "lifetime_ps": 130, "percent_of_heat": 1.1}, {"branch": 2, "at": "q = (1/5, 1/19, 0)", "equivalent_wavevectors": 4, "frequency_cm-1": 16, "speed_km_per_s": 2.9, "lifetime_ps": 59, "percent_of_heat": 0.9}, {"branch": 3, "at": "q = (2/5, 1/19, −1/11)", "equivalent_wavevectors": 4, "frequency_cm-1": 38, "speed_km_per_s": 4.7, "lifetime_ps": 27, "percent_of_heat": 0.9}], "heat_capacity_weighted_anharmonic_linewidth_percent_of_frequency": 2.0, "cubic_forces_at_classical_thermal_displacements_percent_of_harmonic": 23, "four_phonon_percent_of_heat_carrying_phonons_scattering": 16, "tunnelling_percent_of_conductivity": 2}, "ground_state": {"method": "r²SCAN+rVV10", "program": "dft", "energy_above_hull_meV_per_atom": 131, "magnetic_order": "none"}, "notes_on_the_results": {"notes": ["The direction of the lowest principal value lies 1° from the normal to b and c.", "The conductivity would be 25% higher without four-phonon scattering, and 8% lower in the relaxation-time approximation.", "Our own correction for the longest sound waves, which phono3py's mesh samples poorly, gives 7% of the conductivity.", "By the fitted force constants, the lowest optical mode at Γ is 89 cm⁻¹, moving the atoms mostly along c, with 84% of its kinetic energy on Se and 16% on Al; and the lowest mode of the waves that double the cell, at the zone-boundary point q = (1, 0, 0), is 19 cm⁻¹, moving the atoms mostly along c, with 57% of its kinetic energy on Se, 23% on P and 21% on Al. Under 40 cm⁻¹ the fit can be off by tens of cm⁻¹, and can hide a weak instability. A mode can be low because its atoms are heavy, so these shares needn't show which atom is held most loosely.", "A separate calculation of its harmonic spectrum, by frozen waves, found no imaginary mode at its own wavevectors.", "The remaining notes are on the crystal's structure and ground state.", "At its size, the gap in r²SCAN+rVV10 is typically 20 to 40% too narrow, by our tests, and can be under half the real one."]}, "run_times": {"this_property": ["Drawing of randomly displaced supercells: 2 s on 4 vCPUs (Intel Xeon).", "r²SCAN+rVV10 single point, 122 runs: from 10 s (18 atoms, 12 k-points) to 36 s (24 atoms, 12 k-points) on 4 vCPUs (Intel Xeon), summing to 37 min.", "r²SCAN+rVV10 single point, 126 runs: from 4 s (30 atoms, 10 k-points) to 19 s (30 atoms, 12 k-points) on 16 vCPUs, summing to 19 min.", "r²SCAN DFPT permittivity and Born charges with their ground state (6 atoms, 200 k-points, further k-points of its own for the field's response): 15 s on 16 vCPUs (AMD EPYC).", "phono3py and FourPhonon, phonon Boltzmann transport with three-phonon scattering and randomly sampled four-phonon processes, after a fit of force constants to given forces (6 atoms, 2,090 three-phonon q-points): 6.0 min on 16 vCPUs (AMD EPYC).", "Together these used 9.3 vCPU-hours."]}}